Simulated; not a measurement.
{"formula": "Hg3TeSe2", "space_group": "Cc", "property": "Bader charges", "method": {"name": "r²SCAN+rVV10, with Bader's analysis of the density", "program": "our DFT code", "known_error": "In our tests on over 100 crystals, our DFT code's and VASP's mean charges of an element differed by 0.01 e in the median, and by about 0.3 e at most, in perchlorates, where our DFT code's match a calculation with all the electrons."}, "notes": ["Sites are numbered by element in the order of the structure's list, and are given only where an element's atoms differ by 0.05 e or more.", "A Bader charge is not an oxidation state: in a salt it's usually smaller, and in an alloy it also counts how the atoms share the space.", "Our own script averages the atoms' charges, and gives any maximum of the density on a bond between two like atoms of a non-metal or metalloid to those atoms.", "Electrons between the atoms, as in an electride, count as an atom's unless the density has a maximum there.", "The values leave out spin–orbit coupling."], "caution": "The crystal's structure or ground state is in some doubt; see the notes after the results.", "structure": {"cell": {"a": 7.672, "b": 13.311, "c": 7.678, "beta": 109.4}, "sites": [["Hg", "4a", 0, 0.0821, 0], ["Hg", "4a", 0.0125, 0.2416, 0.5049], ["Hg", "4a", 0.0147, 0.4068, 0.0239], ["Te", "4a", 0.3866, 0.0853, 0.136], ["Se", "4a", 0.3823, 0.2555, 0.635], ["Se", "4a", 0.3828, 0.4181, 0.1321]], "relaxed_in": "r²SCAN+rVV10", "starting_structure": "a calculated one from the Alexandria database"}, "values": {"mean_charges_e": {"Hg": 0.34, "Te": -0.15, "Se": -0.43}, "charges_of_unlike_sites_e": {"Hg1": 0.36, "Hg2": 0.36, "Hg3": 0.29}, "mean_basin_volumes_Å3": {"Hg": 28.2, "Te": 38.4, "Se": 31.0}}, "ground_state": {"method": "r²SCAN+rVV10", "program": "our DFT code", "energy_above_hull_meV_per_atom": 21, "magnetic_order": "none"}, "notes_on_the_results": {"notes": ["The remaining notes are on the crystal's structure and ground state.", "The ground state's bands, in r²SCAN+rVV10, touch or overlap only slightly, and that functional can close a real gap."]}, "run_times": {"this_property": ["Our DFT code, r²SCAN+rVV10 single point with Bader charges (12 atoms, 294 k-points): 25 s on 16 vCPUs (AMD EPYC)."]}}